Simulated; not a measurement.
{"material": "Sn(100) on TiSi-ended Ti₅Si₃(10−11) (Mn₅Si₃ structure)", "family": "metal films on silicides and a germanide", "design": {"metal": "Sn(100)", "substrate": "Ti5Si3(10-11):TiSi"}, "interface": "Sn(100) on TiSi-ended Ti₅Si₃(10−11) (Mn₅Si₃ structure)", "metal_structure": "β-tin", "model": "A clean film on a clean face, at 0 K. It is strained to a common cell with at least six of its atoms to a layer, and never to a smaller one or a multiple of that, even where the two lattices match, so it usually meets the face at many different sites. The work of adhesion is the work to part them, or twice the metal's surface energy if that is less. The contact angle follows from it by the Young–Dupré equation.", "method": "r²SCAN+rVV10 with PAW at 450 eV, in the DFT code. The learned potential PET-MAD searched for the face's reconstruction and the film's placing, and DFT relaxed the lowest that it found, with the ceramic's lower half held and the film's outer layers rigid. There is no dipole correction. Each material's crystal and surface energy, and an insulator's band edges, were calculated once beforehand, and aren't among this design's timed runs.", "check_against_measurements": {"summary": "No measurement of wetting was found for these crystals, so the values are unchecked. On insulating oxides and halides, the same method's changes were 0.73 J/m² off, against 0.84 for predicting none.", "properties": {}}, "known_limit": "The work to part is the strained film's, while the metal's surface energy is the unstrained one. The contact angle, the cap on the work of adhesion and any interface energy therefore mix the two, and may be biased where the strain changes the film's area by over 5%, as it does in this cell. The size of that bias wasn't calculated.", "warnings": ["This face's ending names its highest atoms, or an ionic crystal's highest cation, which needn't make up its whole outer plane.", "To fit the cell, the film is strained by over 7% in one direction, far more than a thick film would hold. The work to part is that strained film's, while the metal's surface energy, which sets the contact angle and caps the work of adhesion, is the unstrained one."], "caution": "Some of these results are doubtful; see the notes after them.", "work_of_adhesion_J_per_m2": 1.19, "work_to_part_J_per_m2": 2.16, "work_to_part_before_sides_relax_J_per_m2": 2.83, "work_to_part_by_PET_MAD_J_per_m2": 1.83, "given_back_as_sides_relax_J_per_m2": {"film": 0.52, "ceramic": 0.15}, "contact_angle_degrees": 0, "metal_surface_energy_J_per_m2": 0.59, "ceramic_surface_energy_mean_of_both_faces_J_per_m2": 2.6, "first_layer_above_highest_ceramic_atom_angstrom": 1.47, "first_layer_to_nearest_ceramic_atom": {"Sn–Ti": {"least_angstrom": 2.81, "mean_angstrom": 2.89, "film_atoms": 12, "film_atoms_near_the_least": 12, "near_means_within_angstrom": 0.35}, "Sn–Si": {"least_angstrom": 2.62, "mean_angstrom": 2.97, "film_atoms": 12, "film_atoms_near_the_least": 9, "near_means_within_angstrom": 0.35}}, "in_the_top_angstrom_of_a_cell_of_the_bare_face": "3 Ti and 3 Si", "area_angstrom2": 122.1, "film_principal_strains": [0.0735, 0.0237], "angle_as_laid_between_film_shortest_in_plane_bond_and_face_shortest_repeat_degrees": 50.0, "k_mesh": [3, 2, 1], "crystals": ["Ti₅Si₃ is indexed in P63/mcm, with a = 7.432 Å, c = 5.100 Å, as DFT relaxed it. It started from the Crystallography Open Database's entry 1541130, which PET-MAD relaxed first."], "structure_relaxed_by_PET_MAD": {"cell_angstrom": [[-5.95, 6.771, 0.0], [-12.077, -6.771, 0.0], [0.0, 0.0, 32.508]], "elements": ["Ti", "Ti", "Ti", "Ti", "Si", "Si", "Ti", "Ti", "Ti", "Ti", "Si", "Si", "Ti", "Ti", "Si", "Si", "Ti", "Ti", "Ti", "Ti", "Si", "Si", "Ti", "Ti", "Ti", "Ti", "Si", "Si", "Ti", "Ti", "Si", "Si", "Ti", "Ti", "Ti", "Ti", "Si", "Si", "Ti", "Ti", "Ti", "Ti", "Si", "Si", "Ti", "Ti", "Si", "Si", "Ti", "Ti", "Ti", "Ti", "Si", "Si", "Ti", "Ti", "Ti", "Ti", "Si", "Si", "Ti", "Ti", "Si", "Si", "Ti", "Ti", "Ti", "Ti", "Si", "Si", "Ti", "Ti", "Ti", "Ti", "Si", "Si", "Ti", "Ti", "Si", "Si", "Ti", "Ti", "Ti", "Ti", "Si", "Si", "Ti", "Ti", "Ti", "Ti", "Si", "Si", "Ti", "Ti", "Si", "Si", "Sn", "Sn", "Sn", "Sn", "Sn", "Sn", "Sn", "Sn", "Sn", "Sn", "Sn", "Sn", "Sn", "Sn", "Sn", "Sn", "Sn", "Sn", "Sn", "Sn", "Sn", "Sn", "Sn", "Sn", "Sn", "Sn", "Sn", "Sn", "Sn", "Sn", "Sn", "Sn", "Sn", "Sn", "Sn", "Sn", "Sn", "Sn", "Sn", "Sn", "Sn", "Sn", "Sn", "Sn", "Sn", "Sn", "Sn", "Sn"], "positions_angstrom": [[-3.651, 2.605, 5.5], [-12.665, 2.605, 5.5], [-10.896, -4.0, 5.7], [-7.832, 2.77, 5.7], [-3.85, 0.12, 5.846], [-12.864, 0.12, 5.846], [-1.268, 0.476, 5.846], [-10.282, 0.476, 5.846], [-5.739, 4.661, 6.399], [-8.802, -2.11, 6.399], [-7.718, 0.254, 6.165], [-16.731, 0.254, 6.165], [-14.76, -1.541, 6.44], [-5.746, -1.541, 6.44], [-13.372, -3.731, 6.533], [-10.308, 3.04, 6.533], [-5.732, 1.572, 7.215], [-14.746, 1.572, 7.215], [-11.75, -1.807, 7.283], [-8.686, 4.964, 7.283], [-4.104, 3.46, 7.873], [-7.168, -3.311, 7.873], [-2.686, 1.252, 7.895], [-11.7, 1.252, 7.895], [-11.771, -4.865, 8.243], [-8.707, 1.906, 8.243], [-9.792, -0.498, 8.226], [-6.728, 6.273, 8.226], [-16.212, -0.82, 8.548], [-7.198, -0.82, 8.548], [-13.636, -0.396, 8.6], [-4.622, -0.396, 8.6], [-6.443, 3.924, 9.23], [-9.506, -2.847, 9.23], [-13.966, -2.857, 9.218], [-10.902, 3.914, 9.218], [-6.73, 1.439, 9.786], [-9.794, -5.332, 9.786], [-4.148, 1.856, 9.914], [-13.162, 1.856, 9.914], [-11.693, -0.834, 10.229], [-2.68, -0.834, 10.229], [-1.565, 1.589, 10.231], [-10.578, 1.589, 10.231], [-17.672, -0.161, 10.554], [-8.658, -0.161, 10.554], [-4.212, 4.385, 10.652], [-7.276, -2.386, 10.652], [-11.71, -3.859, 11.256], [-8.64, 2.893, 11.26], [-14.647, -0.522, 11.223], [-5.632, -0.52, 11.212], [-10.051, -1.99, 11.798], [-6.995, 4.771, 11.814], [-5.604, 2.533, 11.912], [-8.667, -4.231, 11.9], [-14.679, -3.557, 12.273], [-11.602, 3.214, 12.278], [-3.681, 0.77, 12.225], [-12.691, 0.78, 12.227], [-1.097, 0.528, 12.581], [-10.104, 0.517, 12.584], [-7.517, 0.908, 12.654], [-10.593, -5.847, 12.64], [-12.367, -1.53, 13.26], [-3.384, -1.564, 13.24], [-4.806, 5.206, 13.232], [-7.855, -1.566, 13.222], [-12.741, -3.975, 13.908], [-9.668, 2.753, 13.925], [-7.123, 3.19, 13.904], [-10.19, -3.529, 13.872], [-5.543, 0.416, 14.194], [-14.583, 0.455, 14.186], [-4.546, 2.878, 14.337], [-7.585, -3.881, 14.299], [-2.616, 1.141, 14.571], [-11.643, 1.13, 14.584], [-10.146, -1.082, 14.645], [-7.121, 5.656, 14.602], [-14.659, -2.57, 15.187], [-5.588, -2.655, 15.264], [-8.484, 0.775, 15.234], [-11.595, -5.989, 15.177], [-12.953, -0.728, 15.74], [-3.848, -0.8, 15.736], [-11.492, -2.79, 16.246], [-8.458, 3.81, 16.208], [-5.431, 4.587, 16.219], [-8.401, -2.205, 16.177], [-6.443, 2.181, 16.097], [-9.583, -4.553, 16.02], [-4.002, 1.709, 16.772], [-13.148, 1.792, 16.754], [-13.384, -4.462, 16.388], [-10.375, 2.155, 16.526], [-9.706, -0.267, 17.807], [-15.547, -2.864, 18.451], [-9.538, -3.499, 18.573], [-21.607, -3.32, 18.883], [-16.474, -6.168, 19.393], [-15.469, -0.221, 17.095], [-12.5, -0.33, 18.546], [-18.584, -3.236, 18.663], [-12.644, -3.387, 18.814], [-12.434, 3.804, 18.589], [-18.365, -7.122, 17.059], [-19.583, -0.22, 17.402], [-12.444, 1.87, 21.367], [-18.625, -1.12, 21.209], [-12.593, -1.372, 21.368], [-6.594, -1.297, 21.198], [-18.684, -4.874, 21.224], [-12.543, -4.9, 21.317], [-9.51, 1.111, 20.76], [-15.623, -1.507, 21.131], [-9.602, -1.874, 21.244], [-21.574, -1.598, 21.271], [-15.477, -4.54, 21.626], [-15.455, 1.567, 21.136], [-9.538, 0.673, 24.074], [-15.577, -2.712, 24.074], [-9.568, -2.712, 24.074], [-21.586, -2.712, 24.074], [-15.607, -6.098, 24.074], [-15.547, 0.673, 24.074], [-12.55, -0.173, 24.074], [-18.589, -3.558, 24.074], [-12.58, -3.558, 24.074], [-12.521, 3.212, 24.074], [-18.619, -6.944, 24.074], [-18.559, -0.173, 24.074], [-12.528, 2.366, 27.008], [-18.567, -1.019, 27.008], [-12.558, -1.019, 27.008], [-6.549, -1.019, 27.008], [-18.596, -4.405, 27.008], [-12.587, -4.405, 27.008], [-9.531, 1.52, 27.008], [-15.57, -1.866, 27.008], [-9.561, -1.866, 27.008], [-21.579, -1.866, 27.008], [-15.599, -5.251, 27.008], [-15.54, 1.52, 27.008]]}, "structure_relaxed_by_DFT": {"cell_angstrom": [[-5.95, 6.771, 0.0], [-12.077, -6.771, 0.0], [0.0, 0.0, 32.508]], "elements": ["Ti", "Ti", "Ti", "Ti", "Si", "Si", "Ti", "Ti", "Ti", "Ti", "Si", "Si", "Ti", "Ti", "Si", "Si", "Ti", "Ti", "Ti", "Ti", "Si", "Si", "Ti", "Ti", "Ti", "Ti", "Si", "Si", "Ti", "Ti", "Si", "Si", "Ti", "Ti", "Ti", "Ti", "Si", "Si", "Ti", "Ti", "Ti", "Ti", "Si", "Si", "Ti", "Ti", "Si", "Si", "Ti", "Ti", "Ti", "Ti", "Si", "Si", "Ti", "Ti", "Ti", "Ti", "Si", "Si", "Ti", "Ti", "Si", "Si", "Ti", "Ti", "Ti", "Ti", "Si", "Si", "Ti", "Ti", "Ti", "Ti", "Si", "Si", "Ti", "Ti", "Si", "Si", "Ti", "Ti", "Ti", "Ti", "Si", "Si", "Ti", "Ti", "Ti", "Ti", "Si", "Si", "Ti", "Ti", "Si", "Si", "Sn", "Sn", "Sn", "Sn", "Sn", "Sn", "Sn", "Sn", "Sn", "Sn", "Sn", "Sn", "Sn", "Sn", "Sn", "Sn", "Sn", "Sn", "Sn", "Sn", "Sn", "Sn", "Sn", "Sn", "Sn", "Sn", "Sn", "Sn", "Sn", "Sn", "Sn", "Sn", "Sn", "Sn", "Sn", "Sn", "Sn", "Sn", "Sn", "Sn", "Sn", "Sn", "Sn", "Sn", "Sn", "Sn", "Sn", "Sn"], "positions_angstrom": [[-3.651, 2.605, 5.5], [-12.665, 2.605, 5.5], [-10.896, -4.0, 5.7], [-7.832, 2.77, 5.7], [-3.85, 0.12, 5.846], [-12.864, 0.12, 5.846], [-1.268, 0.476, 5.846], [-10.282, 0.476, 5.846], [-5.739, 4.661, 6.399], [-8.802, -2.11, 6.399], [-7.718, 0.254, 6.165], [-16.731, 0.254, 6.165], [-14.76, -1.541, 6.44], [-5.746, -1.541, 6.44], [-13.372, -3.731, 6.533], [-10.308, 3.04, 6.533], [-5.732, 1.572, 7.215], [-14.746, 1.572, 7.215], [-11.75, -1.807, 7.283], [-8.686, 4.964, 7.283], [-4.104, 3.46, 7.873], [-7.168, -3.311, 7.873], [-2.686, 1.252, 7.895], [-11.7, 1.252, 7.895], [-11.771, -4.865, 8.243], [-8.707, 1.906, 8.243], [-9.792, -0.498, 8.226], [-6.728, 6.273, 8.226], [-16.212, -0.82, 8.548], [-7.198, -0.82, 8.548], [-13.636, -0.396, 8.6], [-4.622, -0.396, 8.6], [-6.443, 3.924, 9.23], [-9.506, -2.847, 9.23], [-13.966, -2.857, 9.218], [-10.902, 3.914, 9.218], [-6.73, 1.439, 9.786], [-9.794, -5.332, 9.786], [-4.148, 1.856, 9.914], [-13.162, 1.856, 9.914], [-11.693, -0.834, 10.229], [-2.68, -0.834, 10.229], [-1.565, 1.589, 10.231], [-10.578, 1.589, 10.231], [-17.672, -0.161, 10.554], [-8.658, -0.161, 10.554], [-4.212, 4.385, 10.652], [-7.276, -2.386, 10.652], [-11.694, -3.868, 11.238], [-8.623, 2.888, 11.242], [-14.636, -0.527, 11.196], [-5.623, -0.527, 11.191], [-10.047, -1.999, 11.8], [-6.991, 4.768, 11.825], [-5.588, 2.53, 11.91], [-8.654, -4.236, 11.895], [-14.678, -3.555, 12.271], [-11.596, 3.205, 12.264], [-3.658, 0.757, 12.197], [-12.67, 0.765, 12.2], [-1.072, 0.527, 12.574], [-10.082, 0.512, 12.585], [-7.489, 0.893, 12.634], [-10.562, -5.867, 12.612], [-12.337, -1.549, 13.23], [-3.369, -1.576, 13.214], [-4.794, 5.199, 13.23], [-7.854, -1.576, 13.218], [-12.738, -3.98, 13.913], [-9.658, 2.755, 13.923], [-7.105, 3.166, 13.895], [-10.175, -3.569, 13.86], [-5.499, 0.407, 14.156], [-14.538, 0.436, 14.135], [-4.548, 2.869, 14.346], [-7.585, -3.905, 14.284], [-2.61, 1.131, 14.537], [-11.623, 1.128, 14.543], [-10.154, -1.107, 14.647], [-7.138, 5.643, 14.586], [-14.633, -2.555, 15.138], [-5.587, -2.607, 15.167], [-8.438, 0.773, 15.176], [-11.574, -6.003, 15.118], [-12.901, -0.745, 15.707], [-3.807, -0.816, 15.726], [-11.496, -2.85, 16.197], [-8.422, 3.804, 16.2], [-5.427, 4.574, 16.189], [-8.37, -2.25, 16.167], [-6.41, 2.16, 16.089], [-9.565, -4.594, 16.018], [-3.966, 1.686, 16.741], [-13.116, 1.751, 16.683], [-13.386, -4.484, 16.363], [-10.364, 2.208, 16.456], [-9.853, -0.281, 17.606], [-15.574, -2.856, 18.395], [-9.558, -3.417, 18.57], [-21.582, -3.403, 18.895], [-16.512, -6.163, 19.326], [-15.477, -0.265, 16.96], [-12.603, -0.296, 18.566], [-18.615, -3.151, 18.66], [-12.645, -3.352, 18.74], [-12.418, 3.756, 18.523], [-18.342, -7.129, 17.002], [-19.578, -0.241, 17.352], [-12.467, 1.822, 21.338], [-18.644, -1.027, 21.049], [-12.617, -1.406, 21.325], [-6.567, -1.318, 21.139], [-18.672, -4.87, 21.142], [-12.51, -4.852, 21.218], [-9.539, 1.144, 20.84], [-15.668, -1.518, 21.044], [-9.586, -1.814, 21.117], [-21.556, -1.584, 21.194], [-15.454, -4.556, 21.552], [-15.451, 1.499, 20.929], [-9.524, 0.718, 23.992], [-15.562, -2.667, 23.992], [-9.553, -2.667, 23.992], [-21.571, -2.667, 23.992], [-15.592, -6.052, 23.992], [-15.533, 0.718, 23.992], [-12.536, -0.128, 23.992], [-18.574, -3.513, 23.992], [-12.565, -3.513, 23.992], [-12.506, 3.258, 23.992], [-18.604, -6.899, 23.992], [-18.545, -0.128, 23.992], [-12.513, 2.411, 26.926], [-18.552, -0.974, 26.926], [-12.543, -0.974, 26.926], [-6.534, -0.974, 26.926], [-18.582, -4.36, 26.926], [-12.573, -4.36, 26.926], [-9.516, 1.565, 26.926], [-15.555, -1.821, 26.926], [-9.546, -1.821, 26.926], [-21.564, -1.821, 26.926], [-15.585, -5.206, 26.926], [-15.525, 1.565, 26.926]]}, "work_of_adhesion_is_capped": "The calculated work to part is larger than the metal's own work of cohesion, so the work of adhesion is the latter. The work to part is the interface's, and a margin of under about 0.1 J/m² doesn't settle which would break first.", "notes_on_the_results": {"warnings": ["The first layer's atoms have moved sideways against one another by 0.6 Å in rms, so that layer has turned or rearranged under the rest of the film, and the results are for that structure. In PET-MAD this placing takes 1.83 J/m² to part, against a median of 1.71 for all 16.", "The first layer has been pulled out of shape. For 2 of its 12 Sn, the nearest atom of the film's other layers is 4.26 to 4.28 Å away, against 3.05 Å as it was laid. Parting the film just behind that layer wasn't calculated."]}, "run_times": ["search of a film's placings with PET-MAD (144 atoms): 237 s on 16 vCPUs (AMD EPYC).", "r²SCAN+rVV10 relaxation of a slab, 5 runs (48 to 144 atoms): 40 to 931 s each on 16 vCPUs (AMD EPYC, Intel Xeon)."]}